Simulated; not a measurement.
{"material": "amorphous Ho₂O₃ on GaN", "family": "amorphous insulators on GaN and silicon carbide", "design": {"channel": "GaN", "host": "Ho", "guest": null, "share": 0.1, "nitrogen": 0}, "what": "one periodic stack of amorphous Ho₂O₃ and GaN(0001), with two interfaces", "formula": "Ga120Ho40H18N120O69", "method": "Quenched from the melt with the learned potential PET-MAD, and partly relaxed in r²SCAN (our DFT code) with the channel's inner planes held. The barriers use this stack's line-up, HSE06 edges for the channel, and dielectric-dependent PBE0 edges for the vibrating glass. The channel is two mirrored halves, whose backs are capped with hydrogen and face each other across a gap.", "check_against_measurements": {"summary": "Barriers for holes were compared with 18 photoemission values from three groups, mostly of simple oxides on GaN. A change of insulator within one group's values was 0.63 eV off, against 1.03 eV for predicting no change, but among the metal oxides alone it was hardly better than predicting no change. Barriers for electrons failed the same check (1.6 eV off, no better than no change), and oxynitrides, the interface's own dipole and the other properties are unchecked.", "properties": {"barrier for holes": {"bar": "missed, with an error in a change of 0.63 eV, where 0.5 was allowed and predicting no change gives 1.03", "least_change_taken_as_resolved": "0.65 eV"}}, "failed": {"barrier for electrons": "an error in a change of 1.63 eV, against a bar of 0.50 and 1.60 for predicting no change"}}, "known_limit": "Against 12 measured cases on GaN and SiC, ten of this method's conduction edges were within about 0.8 eV, as often high as low. MgO's was about 3 eV too low, and that of an oxide of Al and Ti 1.5 eV too high. So a change in the barrier for electrons between insulators was no better than predicting none. Where our DFT code holds a lanthanide's 4f shell in the core, it uses pslibrary's PAW files with an added f projector. That projector was set by agreement with VASP, so a repeat in VASP isn't wholly independent.", "caveats": ["The learned potential treated Ho as Y. DFT has Ho with its 4f shell in the core, so the edges leave out any 4f levels.", "By our own rule, a cell is partly crystallised if its cations' strongest Bragg peak is over half a perfect crystal's. Glassy ones have 0.15 to 0.4 of it, and some lie between.", "The hybrid's gaps of these glasses can miss those of real films by about 2 eV either way. Silica's is 9.9 eV against a measured 8.9 (Afanas'ev and Stesmans, 2000), and MgO's barriers on GaN are 2.3 eV for holes and 0.1 for electrons, against a measured 1.2 and 2.8 (Supardan and colleagues, 2019)."], "quench_ps": 13.8, "partly_crystallised": false, "strongest_bragg_peak_of_the_cations": 0.255, "barriers_ev": {"electrons": 1.064, "holes": 1.026}, "r2scan_gap_at_one_k_point_ev": 2.352, "largest_force_left_ev_angstrom": 0.072, "structure_from_learned_potential": {"lattice_angstrom": [[9.567, 5.524, 0.0], [-9.567, 5.524, 0.0], [0.0, 0.0, 46.062]], "sites_fractional": [["Ga", 0.0048, 0.5011, 0.61], ["Ga", 0.1608, 0.8323, 0.6104], ["Ga", 0.9992, 0.0036, 0.6088], ["Ga", 0.1703, 0.331, 0.6112], ["Ga", 0.3368, 0.667, 0.6085], ["Ga", 0.3299, 0.1605, 0.6088], ["Ga", 0.5015, 0.4981, 0.6089], ["Ga", 0.6632, 0.8317, 0.6107], ["Ga", 0.4974, 0.9999, 0.6107], ["Ga", 0.6661, 0.3332, 0.6109], ["Ga", 0.8308, 0.6715, 0.6076], ["Ga", 0.8316, 0.1651, 0.6006], ["N", 0.1674, 0.6677, 0.5958], ["N", 0.3312, 0.9952, 0.5953], ["N", 0.1668, 0.1673, 0.5948], ["N", 0.3327, 0.4965, 0.5952], ["N", 0.5013, 0.8372, 0.5953], ["N", 0.5, 0.3289, 0.5955], ["N", 0.6627, 0.6673, 0.5945], ["N", 0.8286, 0.9968, 0.5943], ["N", 0.6645, 0.1667, 0.5955], ["N", 0.835, 0.501, 0.5965], ["N", 0.9984, 0.8366, 0.5945], ["N", 0.0024, 0.3325, 0.5959], ["Ga", 0.1673, 0.6677, 0.5533], ["Ga", 0.3328, 0.999, 0.5531], ["Ga", 0.167, 0.1671, 0.5529], ["Ga", 0.3335, 0.4994, 0.553], ["Ga", 0.5006, 0.8342, 0.5532], ["Ga", 0.4998, 0.3327, 0.5531], ["Ga", 0.6658, 0.6668, 0.5526], ["Ga", 0.8325, 0.997, 0.5518], ["Ga", 0.6636, 0.1664, 0.5522], ["Ga", 0.8335, 0.5, 0.5535], ["Ga", 0.0004, 0.8338, 0.5526], ["Ga", 0.003, 0.3355, 0.5523], ["N", 0.0, 0.5, 0.5389], ["N", 0.1667, 0.8333, 0.5389], ["N", 0.0, 0.0, 0.5389], ["N", 0.1667, 0.3333, 0.5389], ["N", 0.3333, 0.6667, 0.5389], ["N", 0.3333, 0.1667, 0.5389], ["N", 0.5, 0.5, 0.5389], ["N", 0.6667, 0.8333, 0.5389], ["N", 0.5, 0.0, 0.5389], ["N", 0.6667, 0.3333, 0.5389], ["N", 0.8333, 0.6667, 0.5389], ["N", 0.8333, 0.1667, 0.5389], ["Ga", 0.0, 0.5, 0.4964], ["Ga", 0.1667, 0.8333, 0.4964], ["Ga", 0.0, 0.0, 0.4964], ["Ga", 0.1667, 0.3333, 0.4964], ["Ga", 0.3333, 0.6667, 0.4964], ["Ga", 0.3333, 0.1667, 0.4964], ["Ga", 0.5, 0.5, 0.4964], ["Ga", 0.6667, 0.8333, 0.4964], ["Ga", 0.5, 0.0, 0.4964], ["Ga", 0.6667, 0.3333, 0.4964], ["Ga", 0.8333, 0.6667, 0.4964], ["Ga", 0.8333, 0.1667, 0.4964], ["N", 0.1667, 0.6667, 0.4825], ["N", 0.3333, 1.0, 0.4825], ["N", 0.1667, 0.1667, 0.4825], ["N", 0.3333, 0.5, 0.4825], ["N", 0.5, 0.8333, 0.4825], ["N", 0.5, 0.3333, 0.4825], ["N", 0.6667, 0.6667, 0.4825], ["N", 0.8333, 1.0, 0.4825], ["N", 0.6667, 0.1667, 0.4825], ["N", 0.8333, 0.5, 0.4825], ["N", 0.0, 0.8333, 0.4825], ["N", 1.0, 0.3333, 0.4825], ["Ga", 0.1667, 0.6667, 0.44], ["Ga", 0.3333, 1.0, 0.44], ["Ga", 0.1667, 0.1667, 0.44], ["Ga", 0.3333, 0.5, 0.44], ["Ga", 0.5, 0.8333, 0.44], ["Ga", 0.5, 0.3333, 0.44], ["Ga", 0.6667, 0.6667, 0.44], ["Ga", 0.8333, 1.0, 0.44], ["Ga", 0.6667, 0.1667, 0.44], ["Ga", 0.8333, 0.5, 0.44], ["Ga", 0.0, 0.8333, 0.44], ["Ga", 1.0, 0.3333, 0.44], ["N", 0.0, 0.5, 0.4261], ["N", 0.1667, 0.8333, 0.4261], ["N", 0.0, 0.0, 0.4261], ["N", 0.1667, 0.3333, 0.4261], ["N", 0.3333, 0.6667, 0.4261], ["N", 0.3333, 0.1667, 0.4261], ["N", 0.5, 0.5, 0.4261], ["N", 0.6667, 0.8333, 0.4261], ["N", 0.5, 0.0, 0.4261], ["N", 0.6667, 0.3333, 0.4261], ["N", 0.8333, 0.6667, 0.4261], ["N", 0.8333, 0.1667, 0.4261], ["Ga", 0.0, 0.5, 0.3836], ["Ga", 0.1667, 0.8333, 0.3836], ["Ga", 0.0, 0.0, 0.3836], ["Ga", 0.1667, 0.3333, 0.3836], ["Ga", 0.3333, 0.6667, 0.3836], ["Ga", 0.3333, 0.1667, 0.3836], ["Ga", 0.5, 0.5, 0.3836], ["Ga", 0.6667, 0.8333, 0.3836], ["Ga", 0.5, 0.0, 0.3836], ["Ga", 0.6667, 0.3333, 0.3836], ["Ga", 0.8333, 0.6667, 0.3836], ["Ga", 0.8333, 0.1667, 0.3836], ["N", 0.1667, 0.6667, 0.3697], ["N", 0.3333, 1.0, 0.3697], ["N", 0.1667, 0.1667, 0.3697], ["N", 0.3333, 0.5, 0.3697], ["N", 0.5, 0.8333, 0.3697], ["N", 0.5, 0.3333, 0.3697], ["N", 0.6667, 0.6667, 0.3697], ["N", 0.8333, 1.0, 0.3697], ["N", 0.6667, 0.1667, 0.3697], ["N", 0.8333, 0.5, 0.3697], ["N", 0.0, 0.8333, 0.3697], ["N", 1.0, 0.3333, 0.3697], ["H", 0.3333, 1.0, 0.3476], ["H", 0.1667, 0.1667, 0.3476], ["H", 0.3333, 0.5, 0.3476], ["H", 0.5, 0.8333, 0.3476], ["H", 0.6667, 0.6667, 0.3476], ["H", 0.6667, 0.1667, 0.3476], ["H", 0.8333, 0.5, 0.3476], ["H", 0.0, 0.8333, 0.3476], ["H", 1.0, 0.3333, 0.3476], ["Ga", 0.0074, 0.5108, 0.0001], ["Ga", 0.1717, 0.8362, 0.9992], ["Ga", 0.0106, 0.002, 0.0018], ["Ga", 0.1593, 0.3321, 0.9984], ["Ga", 0.3505, 0.6648, 0.9992], ["Ga", 0.3384, 0.1789, 0.997], ["Ga", 0.5165, 0.5052, 0.9986], ["Ga", 0.6726, 0.8447, 0.001], ["Ga", 0.494, 0.9954, 0.9986], ["Ga", 0.6743, 0.3309, 0.9974], ["Ga", 0.8288, 0.6668, 0.0092], ["Ga", 0.8326, 0.1677, 0.9993], ["N", 0.1802, 0.6718, 0.0127], ["N", 0.3314, 0.0073, 0.0128], ["N", 0.1726, 0.1737, 0.0138], ["N", 0.3389, 0.4931, 0.0124], ["N", 0.5029, 0.8357, 0.0147], ["N", 0.5093, 0.3356, 0.0126], ["N", 0.6676, 0.6758, 0.0162], ["N", 0.8441, 0.0072, 0.0143], ["N", 0.6634, 0.1618, 0.0133], ["N", 0.8352, 0.5013, 0.0141], ["N", 0.0026, 0.8299, 0.0151], ["N", 0.9971, 0.3391, 0.0139], ["Ga", 0.1692, 0.6677, 0.0557], ["Ga", 0.3337, 0.0021, 0.0554], ["Ga", 0.169, 0.1689, 0.056], ["Ga", 0.3338, 0.4985, 0.0554], ["Ga", 0.4998, 0.8339, 0.0565], ["Ga", 0.501, 0.333, 0.0553], ["Ga", 0.6641, 0.6674, 0.0581], ["Ga", 0.8347, 0.0014, 0.0564], ["Ga", 0.6659, 0.1655, 0.0556], ["Ga", 0.8332, 0.4972, 0.0571], ["Ga", 0.0024, 0.8347, 0.0577], ["Ga", 0.9996, 0.3334, 0.0561], ["N", 0.0, 0.5, 0.0703], ["N", 0.1667, 0.8333, 0.0703], ["N", 0.0, 0.0, 0.0703], ["N", 0.1667, 0.3333, 0.0703], ["N", 0.3333, 0.6667, 0.0703], ["N", 0.3333, 0.1667, 0.0703], ["N", 0.5, 0.5, 0.0703], ["N", 0.6667, 0.8333, 0.0703], ["N", 0.5, 0.0, 0.0703], ["N", 0.6667, 0.3333, 0.0703], ["N", 0.8333, 0.6667, 0.0703], ["N", 0.8333, 0.1667, 0.0703], ["Ga", 0.0, 0.5, 0.1128], ["Ga", 0.1667, 0.8333, 0.1128], ["Ga", 0.0, 0.0, 0.1128], ["Ga", 0.1667, 0.3333, 0.1128], ["Ga", 0.3333, 0.6667, 0.1128], ["Ga", 0.3333, 0.1667, 0.1128], ["Ga", 0.5, 0.5, 0.1128], ["Ga", 0.6667, 0.8333, 0.1128], ["Ga", 0.5, 0.0, 0.1128], ["Ga", 0.6667, 0.3333, 0.1128], ["Ga", 0.8333, 0.6667, 0.1128], ["Ga", 0.8333, 0.1667, 0.1128], ["N", 0.1667, 0.6667, 0.1267], ["N", 0.3333, 1.0, 0.1267], ["N", 0.1667, 0.1667, 0.1267], ["N", 0.3333, 0.5, 0.1267], ["N", 0.5, 0.8333, 0.1267], ["N", 0.5, 0.3333, 0.1267], ["N", 0.6667, 0.6667, 0.1267], ["N", 0.8333, 1.0, 0.1267], ["N", 0.6667, 0.1667, 0.1267], ["N", 0.8333, 0.5, 0.1267], ["N", 0.0, 0.8333, 0.1267], ["N", 1.0, 0.3333, 0.1267], ["Ga", 0.1667, 0.6667, 0.1692], ["Ga", 0.3333, 1.0, 0.1692], ["Ga", 0.1667, 0.1667, 0.1692], ["Ga", 0.3333, 0.5, 0.1692], ["Ga", 0.5, 0.8333, 0.1692], ["Ga", 0.5, 0.3333, 0.1692], ["Ga", 0.6667, 0.6667, 0.1692], ["Ga", 0.8333, 1.0, 0.1692], ["Ga", 0.6667, 0.1667, 0.1692], ["Ga", 0.8333, 0.5, 0.1692], ["Ga", 0.0, 0.8333, 0.1692], ["Ga", 1.0, 0.3333, 0.1692], ["N", 0.0, 0.5, 0.183], ["N", 0.1667, 0.8333, 0.183], ["N", 0.0, 0.0, 0.183], ["N", 0.1667, 0.3333, 0.183], ["N", 0.3333, 0.6667, 0.183], ["N", 0.3333, 0.1667, 0.183], ["N", 0.5, 0.5, 0.183], ["N", 0.6667, 0.8333, 0.183], ["N", 0.5, 0.0, 0.183], ["N", 0.6667, 0.3333, 0.183], ["N", 0.8333, 0.6667, 0.183], ["N", 0.8333, 0.1667, 0.183], ["Ga", 0.0, 0.5, 0.2255], ["Ga", 0.1667, 0.8333, 0.2255], ["Ga", 0.0, 0.0, 0.2255], ["Ga", 0.1667, 0.3333, 0.2255], ["Ga", 0.3333, 0.6667, 0.2255], ["Ga", 0.3333, 0.1667, 0.2255], ["Ga", 0.5, 0.5, 0.2255], ["Ga", 0.6667, 0.8333, 0.2255], ["Ga", 0.5, 0.0, 0.2255], ["Ga", 0.6667, 0.3333, 0.2255], ["Ga", 0.8333, 0.6667, 0.2255], ["Ga", 0.8333, 0.1667, 0.2255], ["N", 0.1667, 0.6667, 0.2394], ["N", 0.3333, 1.0, 0.2394], ["N", 0.1667, 0.1667, 0.2394], ["N", 0.3333, 0.5, 0.2394], ["N", 0.5, 0.8333, 0.2394], ["N", 0.5, 0.3333, 0.2394], ["N", 0.6667, 0.6667, 0.2394], ["N", 0.8333, 1.0, 0.2394], ["N", 0.6667, 0.1667, 0.2394], ["N", 0.8333, 0.5, 0.2394], ["N", 0.0, 0.8333, 0.2394], ["N", 1.0, 0.3333, 0.2394], ["H", 0.3333, 1.0, 0.2616], ["H", 0.1667, 0.1667, 0.2616], ["H", 0.3333, 0.5, 0.2616], ["H", 0.5, 0.8333, 0.2616], ["H", 0.6667, 0.6667, 0.2616], ["H", 0.6667, 0.1667, 0.2616], ["H", 0.8333, 0.5, 0.2616], ["H", 0.0, 0.8333, 0.2616], ["H", 1.0, 0.3333, 0.2616], ["O", 0.654, 0.1895, 0.7522], ["O", 0.0193, 0.2496, 0.84], ["Ho", 0.1201, 0.2676, 0.7953], ["Ho", 0.627, 0.1978, 0.6911], ["O", 0.7891, 0.4233, 0.8079], ["Ho", 0.4759, 0.1887, 0.8534], ["O", 0.6152, 0.5434, 0.9634], ["Ho", 0.4629, 0.2065, 0.7537], ["O", 0.2537, 0.0099, 0.8562], ["O", 0.1497, 0.8228, 0.959], ["O", 0.134, 0.8957, 0.71], ["Ho", 0.1069, 0.0368, 0.7421], ["O", 0.9784, 0.0261, 0.7066], ["O", 0.7859, 0.1492, 0.7038], ["O", 0.3586, 0.6647, 0.6473], ["O", 0.0379, 0.9876, 0.9631], ["O", 0.9773, 0.0239, 0.6472], ["O", 0.4995, 0.0133, 0.6512], ["O", 0.1547, 0.4998, 0.9136], ["Ho", 0.8107, 0.8685, 0.8061], ["O", 0.5715, 0.414, 0.8517], ["O", 0.8946, 0.324, 0.8877], ["O", 0.3149, 0.636, 0.8511], ["O", 0.8956, 0.9634, 0.8509], ["O", 0.4411, 0.954, 0.9606], ["Ho", 0.9752, 0.8665, 0.6759], ["O", 0.6747, 0.1866, 0.8471], ["Ho", 0.6423, 0.5129, 0.8077], ["Ho", 0.3869, 0.699, 0.8056], ["Ho", 0.5889, 0.6891, 0.9328], ["O", 0.5047, 0.1796, 0.9021], ["O", 0.2506, 0.3574, 0.8758], ["O", 0.8253, 0.6954, 0.782], ["Ho", 0.3589, 0.3225, 0.674], ["O", 0.3999, 0.5081, 0.7006], ["O", 0.0071, 0.599, 0.7549], ["O", 0.6054, 0.801, 0.7114], ["Ho", 0.5563, 0.0282, 0.922], ["Ho", 0.385, 0.4792, 0.7475], ["O", 0.8195, 0.1575, 0.9593], ["O", 0.024, 0.5771, 0.8511], ["Ho", 0.2267, 0.7847, 0.7398], ["Ho", 0.1156, 0.4489, 0.8666], ["O", 0.2567, 0.213, 0.8218], ["Ho", 0.3067, 0.9825, 0.6786], ["Ho", 0.8814, 0.0143, 0.9391], ["O", 0.5173, 0.4836, 0.6483], ["O", 0.2717, 0.4931, 0.7856], ["Ho", 0.5732, 0.3682, 0.9303], ["Ho", 0.8026, 0.4437, 0.8633], ["Ho", 0.2094, 0.7915, 0.8655], ["Ho", 0.2035, 0.0134, 0.9327], ["Ho", 0.7151, 0.1948, 0.7982], ["Ho", 0.6084, 0.9497, 0.7431], ["Ho", 0.2418, 0.0145, 0.8058], ["Ho", 0.6282, 0.6608, 0.6791], ["Ho", 0.7992, 0.5764, 0.742], ["O", 0.813, 0.6762, 0.7019], ["Ho", 0.1307, 0.1401, 0.8606], ["O", 0.2641, 0.7251, 0.6977], ["Ho", 0.2482, 0.705, 0.938], ["O", 0.3477, 0.2153, 0.9559], ["O", 0.6895, 0.3317, 0.6508], ["O", 0.7101, 0.3309, 0.9582], ["O", 0.1732, 0.3286, 0.6519], ["O", 0.7846, 0.5217, 0.9063], ["O", 0.4067, 0.7868, 0.7614], ["O", 0.0285, 0.0094, 0.7874], ["O", 0.0154, 0.4935, 0.6502], ["O", 0.5624, 0.6572, 0.8164], ["O", 0.8337, 0.6613, 0.8387], ["Ho", 0.4875, 0.8377, 0.6775], ["O", 0.4325, 0.2113, 0.7041], ["O", 0.1013, 0.1173, 0.9096], ["O", 0.103, 0.3142, 0.9601], ["O", 0.4747, 0.9844, 0.7101], ["O", 0.6584, 0.8308, 0.6504], ["O", 0.0114, 0.549, 0.9601], ["O", 0.314, 0.1413, 0.6482], ["O", 0.2056, 0.796, 0.8135], ["O", 0.0635, 0.7972, 0.9012], ["O", 0.2586, 0.2557, 0.753], ["Ho", 0.8532, 0.5233, 0.6691], ["O", 0.3823, 0.647, 0.9596], ["Ho", 0.8153, 0.1204, 0.8644], ["Ho", 0.9079, 0.3341, 0.7367], ["O", 0.7863, 0.4122, 0.7104], ["O", 0.6245, 0.7193, 0.8843], ["O", 0.6915, 0.9681, 0.7909], ["O", 0.2729, 0.9955, 0.7595], ["Ho", 0.9267, 0.6827, 0.9378], ["Ho", 0.462, 0.5421, 0.8642], ["Ho", 0.9645, 0.169, 0.6796], ["O", 0.1345, 0.838, 0.6497], ["O", 0.3622, 0.8515, 0.9026], ["O", 0.4624, 0.4748, 0.9129], ["O", 0.8239, 0.7954, 0.9254], ["O", 0.7393, 0.0218, 0.9048], ["Ho", 0.9286, 0.3562, 0.9362], ["O", 0.6824, 0.868, 0.9621], ["Ho", 0.9794, 0.632, 0.8055], ["O", 0.4777, 0.1603, 0.803], ["Ho", 0.1989, 0.5246, 0.6777], ["Ho", 0.8377, 0.776, 0.8778], ["Ho", 0.244, 0.3517, 0.9246], ["O", 0.9283, 0.2606, 0.7781], ["O", 0.0743, 0.3564, 0.709], ["O", 0.8209, 0.6806, 0.6473], ["O", 0.5683, 0.4502, 0.7595]]}, "structure_after_r2scan": {"lattice_angstrom": [[9.567, 5.524, 0.0], [-9.567, 5.524, 0.0], [0.0, 0.0, 46.062]], "sites_fractional": [["Ga", 0.002, 0.4999, 0.6107], ["Ga", 0.158, 0.8309, 0.611], ["Ga", 0.9966, 0.0017, 0.6093], ["Ga", 0.1674, 0.3292, 0.6114], ["Ga", 0.3339, 0.6646, 0.6091], ["Ga", 0.3273, 0.1584, 0.609], ["Ga", 0.4991, 0.4959, 0.6093], ["Ga", 0.6603, 0.8291, 0.6114], ["Ga", 0.4941, 0.9975, 0.6112], ["Ga", 0.6635, 0.331, 0.6109], ["Ga", 0.8283, 0.6693, 0.6082], ["Ga", 0.8295, 0.1635, 0.6011], ["N", 0.1651, 0.6662, 0.5962], ["N", 0.3287, 0.9933, 0.5955], ["N", 0.1642, 0.1656, 0.5951], ["N", 0.3307, 0.4949, 0.5956], ["N", 0.4987, 0.835, 0.5958], ["N", 0.4977, 0.3273, 0.5956], ["N", 0.6606, 0.6654, 0.5949], ["N", 0.8259, 0.9947, 0.5947], ["N", 0.6618, 0.1644, 0.5958], ["N", 0.8328, 0.4992, 0.5967], ["N", 0.9957, 0.8347, 0.5949], ["N", 0.0004, 0.3317, 0.5962], ["Ga", 0.167, 0.6677, 0.5536], ["Ga", 0.3324, 0.9986, 0.5533], ["Ga", 0.1667, 0.167, 0.5531], ["Ga", 0.3333, 0.4992, 0.5533], ["Ga", 0.5002, 0.834, 0.5536], ["Ga", 0.4995, 0.3326, 0.5533], ["Ga", 0.6655, 0.6666, 0.5529], ["Ga", 0.8321, 0.9966, 0.5521], ["Ga", 0.6632, 0.1662, 0.5524], ["Ga", 0.8334, 0.5001, 0.5537], ["Ga", 0.0001, 0.8336, 0.553], ["Ga", 0.0029, 0.3356, 0.5525], ["N", 0.0, 0.5, 0.5389], ["N", 0.1667, 0.8333, 0.5389], ["N", 0.0, 0.0, 0.5389], ["N", 0.1667, 0.3333, 0.5389], ["N", 0.3333, 0.6667, 0.5389], ["N", 0.3333, 0.1667, 0.5389], ["N", 0.5, 0.5, 0.5389], ["N", 0.6667, 0.8333, 0.5389], ["N", 0.5, 0.0, 0.5389], ["N", 0.6667, 0.3333, 0.5389], ["N", 0.8333, 0.6667, 0.5389], ["N", 0.8333, 0.1667, 0.5389], ["Ga", 0.0, 0.5, 0.4964], ["Ga", 0.1667, 0.8333, 0.4964], ["Ga", 0.0, 0.0, 0.4964], ["Ga", 0.1667, 0.3333, 0.4964], ["Ga", 0.3333, 0.6667, 0.4964], ["Ga", 0.3333, 0.1667, 0.4964], ["Ga", 0.5, 0.5, 0.4964], ["Ga", 0.6667, 0.8333, 0.4964], ["Ga", 0.5, 0.0, 0.4964], ["Ga", 0.6667, 0.3333, 0.4964], ["Ga", 0.8333, 0.6667, 0.4964], ["Ga", 0.8333, 0.1667, 0.4964], ["N", 0.1667, 0.6667, 0.4825], ["N", 0.3333, 1.0, 0.4825], ["N", 0.1667, 0.1667, 0.4825], ["N", 0.3333, 0.5, 0.4825], ["N", 0.5, 0.8333, 0.4825], ["N", 0.5, 0.3333, 0.4825], ["N", 0.6667, 0.6667, 0.4825], ["N", 0.8333, 1.0, 0.4825], ["N", 0.6667, 0.1667, 0.4825], ["N", 0.8333, 0.5, 0.4825], ["N", 0.0, 0.8333, 0.4825], ["N", 1.0, 0.3333, 0.4825], ["Ga", 0.1667, 0.6667, 0.44], ["Ga", 0.3333, 1.0, 0.44], ["Ga", 0.1667, 0.1667, 0.44], ["Ga", 0.3333, 0.5, 0.44], ["Ga", 0.5, 0.8333, 0.44], ["Ga", 0.5, 0.3333, 0.44], ["Ga", 0.6667, 0.6667, 0.44], ["Ga", 0.8333, 1.0, 0.44], ["Ga", 0.6667, 0.1667, 0.44], ["Ga", 0.8333, 0.5, 0.44], ["Ga", 0.0, 0.8333, 0.44], ["Ga", 1.0, 0.3333, 0.44], ["N", 0.0, 0.5, 0.4261], ["N", 0.1667, 0.8333, 0.4261], ["N", 0.0, 0.0, 0.4261], ["N", 0.1667, 0.3333, 0.4261], ["N", 0.3333, 0.6667, 0.4261], ["N", 0.3333, 0.1667, 0.4261], ["N", 0.5, 0.5, 0.4261], ["N", 0.6667, 0.8333, 0.4261], ["N", 0.5, 0.0, 0.4261], ["N", 0.6667, 0.3333, 0.4261], ["N", 0.8333, 0.6667, 0.4261], ["N", 0.8333, 0.1667, 0.4261], ["Ga", 0.0, 0.5, 0.3836], ["Ga", 0.1667, 0.8333, 0.3836], ["Ga", 0.0, 0.0, 0.3836], ["Ga", 0.1667, 0.3333, 0.3836], ["Ga", 0.3333, 0.6667, 0.3836], ["Ga", 0.3333, 0.1667, 0.3836], ["Ga", 0.5, 0.5, 0.3836], ["Ga", 0.6667, 0.8333, 0.3836], ["Ga", 0.5, 0.0, 0.3836], ["Ga", 0.6667, 0.3333, 0.3836], ["Ga", 0.8333, 0.6667, 0.3836], ["Ga", 0.8333, 0.1667, 0.3836], ["N", 0.1667, 0.6667, 0.3697], ["N", 0.3333, 1.0, 0.3697], ["N", 0.1667, 0.1667, 0.3697], ["N", 0.3333, 0.5, 0.3697], ["N", 0.5, 0.8333, 0.3697], ["N", 0.5, 0.3333, 0.3697], ["N", 0.6667, 0.6667, 0.3697], ["N", 0.8333, 1.0, 0.3697], ["N", 0.6667, 0.1667, 0.3697], ["N", 0.8333, 0.5, 0.3697], ["N", 0.0, 0.8333, 0.3697], ["N", 1.0, 0.3333, 0.3697], ["H", 0.3333, 1.0, 0.3476], ["H", 0.1667, 0.1667, 0.3476], ["H", 0.3333, 0.5, 0.3476], ["H", 0.5, 0.8333, 0.3476], ["H", 0.6667, 0.6667, 0.3476], ["H", 0.6667, 0.1667, 0.3476], ["H", 0.8333, 0.5, 0.3476], ["H", 0.0, 0.8333, 0.3476], ["H", 1.0, 0.3333, 0.3476], ["Ga", 0.0043, 0.5067, 0.9993], ["Ga", 0.1679, 0.8328, 0.9982], ["Ga", 0.0069, 0.0013, 0.0013], ["Ga", 0.1598, 0.334, 0.9983], ["Ga", 0.3483, 0.6656, 0.9985], ["Ga", 0.3346, 0.1741, 0.9965], ["Ga", 0.5131, 0.5015, 0.9989], ["Ga", 0.6696, 0.8414, 0.0011], ["Ga", 0.494, 0.9969, 0.9977], ["Ga", 0.6731, 0.3299, 0.9971], ["Ga", 0.8293, 0.667, 0.0091], ["Ga", 0.8331, 0.1655, 0.9996], ["N", 0.1768, 0.6691, 0.012], ["N", 0.3288, 0.0037, 0.0123], ["N", 0.1704, 0.1726, 0.0133], ["N", 0.339, 0.4952, 0.0124], ["N", 0.5008, 0.8359, 0.0143], ["N", 0.5063, 0.3316, 0.0123], ["N", 0.6661, 0.6724, 0.0159], ["N", 0.8407, 0.0036, 0.0145], ["N", 0.6639, 0.1618, 0.013], ["N", 0.8342, 0.5005, 0.0138], ["N", 0.0023, 0.8307, 0.0148], ["N", 0.9961, 0.3377, 0.0141], ["Ga", 0.1689, 0.6674, 0.0553], ["Ga", 0.3332, 0.0015, 0.055], ["Ga", 0.1687, 0.1688, 0.0556], ["Ga", 0.3337, 0.4989, 0.0552], ["Ga", 0.4993, 0.8341, 0.0561], ["Ga", 0.5004, 0.3321, 0.0551], ["Ga", 0.6639, 0.6673, 0.0578], ["Ga", 0.8343, 0.001, 0.0564], ["Ga", 0.6657, 0.1652, 0.0554], ["Ga", 0.8331, 0.497, 0.0569], ["Ga", 0.0027, 0.8351, 0.0574], ["Ga", 0.9994, 0.3334, 0.056], ["N", 0.0, 0.5, 0.0703], ["N", 0.1667, 0.8333, 0.0703], ["N", 0.0, 0.0, 0.0703], ["N", 0.1667, 0.3333, 0.0703], ["N", 0.3333, 0.6667, 0.0703], ["N", 0.3333, 0.1667, 0.0703], ["N", 0.5, 0.5, 0.0703], ["N", 0.6667, 0.8333, 0.0703], ["N", 0.5, 0.0, 0.0703], ["N", 0.6667, 0.3333, 0.0703], ["N", 0.8333, 0.6667, 0.0703], ["N", 0.8333, 0.1667, 0.0703], ["Ga", 0.0, 0.5, 0.1128], ["Ga", 0.1667, 0.8333, 0.1128], ["Ga", 0.0, 0.0, 0.1128], ["Ga", 0.1667, 0.3333, 0.1128], ["Ga", 0.3333, 0.6667, 0.1128], ["Ga", 0.3333, 0.1667, 0.1128], ["Ga", 0.5, 0.5, 0.1128], ["Ga", 0.6667, 0.8333, 0.1128], ["Ga", 0.5, 0.0, 0.1128], ["Ga", 0.6667, 0.3333, 0.1128], ["Ga", 0.8333, 0.6667, 0.1128], ["Ga", 0.8333, 0.1667, 0.1128], ["N", 0.1667, 0.6667, 0.1267], ["N", 0.3333, 1.0, 0.1267], ["N", 0.1667, 0.1667, 0.1267], ["N", 0.3333, 0.5, 0.1267], ["N", 0.5, 0.8333, 0.1267], ["N", 0.5, 0.3333, 0.1267], ["N", 0.6667, 0.6667, 0.1267], ["N", 0.8333, 1.0, 0.1267], ["N", 0.6667, 0.1667, 0.1267], ["N", 0.8333, 0.5, 0.1267], ["N", 0.0, 0.8333, 0.1267], ["N", 1.0, 0.3333, 0.1267], ["Ga", 0.1667, 0.6667, 0.1692], ["Ga", 0.3333, 1.0, 0.1692], ["Ga", 0.1667, 0.1667, 0.1692], ["Ga", 0.3333, 0.5, 0.1692], ["Ga", 0.5, 0.8333, 0.1692], ["Ga", 0.5, 0.3333, 0.1692], ["Ga", 0.6667, 0.6667, 0.1692], ["Ga", 0.8333, 1.0, 0.1692], ["Ga", 0.6667, 0.1667, 0.1692], ["Ga", 0.8333, 0.5, 0.1692], ["Ga", 0.0, 0.8333, 0.1692], ["Ga", 1.0, 0.3333, 0.1692], ["N", 0.0, 0.5, 0.183], ["N", 0.1667, 0.8333, 0.183], ["N", 0.0, 0.0, 0.183], ["N", 0.1667, 0.3333, 0.183], ["N", 0.3333, 0.6667, 0.183], ["N", 0.3333, 0.1667, 0.183], ["N", 0.5, 0.5, 0.183], ["N", 0.6667, 0.8333, 0.183], ["N", 0.5, 0.0, 0.183], ["N", 0.6667, 0.3333, 0.183], ["N", 0.8333, 0.6667, 0.183], ["N", 0.8333, 0.1667, 0.183], ["Ga", 0.0, 0.5, 0.2255], ["Ga", 0.1667, 0.8333, 0.2255], ["Ga", 0.0, 0.0, 0.2255], ["Ga", 0.1667, 0.3333, 0.2255], ["Ga", 0.3333, 0.6667, 0.2255], ["Ga", 0.3333, 0.1667, 0.2255], ["Ga", 0.5, 0.5, 0.2255], ["Ga", 0.6667, 0.8333, 0.2255], ["Ga", 0.5, 0.0, 0.2255], ["Ga", 0.6667, 0.3333, 0.2255], ["Ga", 0.8333, 0.6667, 0.2255], ["Ga", 0.8333, 0.1667, 0.2255], ["N", 0.1667, 0.6667, 0.2394], ["N", 0.3333, 1.0, 0.2394], ["N", 0.1667, 0.1667, 0.2394], ["N", 0.3333, 0.5, 0.2394], ["N", 0.5, 0.8333, 0.2394], ["N", 0.5, 0.3333, 0.2394], ["N", 0.6667, 0.6667, 0.2394], ["N", 0.8333, 1.0, 0.2394], ["N", 0.6667, 0.1667, 0.2394], ["N", 0.8333, 0.5, 0.2394], ["N", 0.0, 0.8333, 0.2394], ["N", 1.0, 0.3333, 0.2394], ["H", 0.3333, 1.0, 0.2616], ["H", 0.1667, 0.1667, 0.2616], ["H", 0.3333, 0.5, 0.2616], ["H", 0.5, 0.8333, 0.2616], ["H", 0.6667, 0.6667, 0.2616], ["H", 0.6667, 0.1667, 0.2616], ["H", 0.8333, 0.5, 0.2616], ["H", 0.0, 0.8333, 0.2616], ["H", 1.0, 0.3333, 0.2616], ["O", 0.6407, 0.1722, 0.7521], ["O", 0.0009, 0.2327, 0.8393], ["Ho", 0.1027, 0.2513, 0.7949], ["Ho", 0.6168, 0.1889, 0.6904], ["O", 0.7698, 0.406, 0.808], ["Ho", 0.4586, 0.1742, 0.8521], ["O", 0.5982, 0.5279, 0.9626], ["Ho", 0.4492, 0.1866, 0.7534], ["O", 0.2355, 0.0018, 0.8566], ["O", 0.1371, 0.8114, 0.9579], ["O", 0.1222, 0.8845, 0.7098], ["Ho", 0.09, 0.0192, 0.7425], ["O", 0.9715, 0.0189, 0.7064], ["O", 0.7801, 0.1476, 0.7017], ["O", 0.3487, 0.6584, 0.6481], ["O", 0.0249, 0.9842, 0.9624], ["O", 0.9708, 0.0173, 0.6477], ["O", 0.4916, 0.0078, 0.6519], ["O", 0.1379, 0.4829, 0.9119], ["Ho", 0.7938, 0.853, 0.8059], ["O", 0.5522, 0.3968, 0.8508], ["O", 0.8789, 0.3088, 0.8868], ["O", 0.2997, 0.6074, 0.8483], ["O", 0.8735, 0.9451, 0.8508], ["O", 0.4481, 0.9702, 0.9594], ["Ho", 0.9656, 0.8574, 0.6761], ["O", 0.6561, 0.1685, 0.8465], ["Ho", 0.6252, 0.4951, 0.8073], ["Ho", 0.3812, 0.6749, 0.8049], ["Ho", 0.5709, 0.6702, 0.9331], ["O", 0.4918, 0.1679, 0.9005], ["O", 0.2314, 0.3385, 0.8753], ["O", 0.8059, 0.678, 0.7824], ["Ho", 0.3514, 0.3169, 0.6737], ["O", 0.3897, 0.4986, 0.7007], ["O", 0.9898, 0.5894, 0.755], ["O", 0.5894, 0.7929, 0.7119], ["Ho", 0.5243, 0.0029, 0.9176], ["Ho", 0.368, 0.45, 0.7468], ["O", 0.8324, 0.1536, 0.9599], ["O", 0.0055, 0.5594, 0.8506], ["Ho", 0.2067, 0.771, 0.7401], ["Ho", 0.0998, 0.4334, 0.8653], ["O", 0.2372, 0.1998, 0.8217], ["Ho", 0.2987, 0.9803, 0.6794], ["Ho", 0.8589, 0.9932, 0.9375], ["O", 0.5099, 0.4789, 0.6489], ["O", 0.2657, 0.4734, 0.7847], ["Ho", 0.5578, 0.3507, 0.9301], ["Ho", 0.7849, 0.4265, 0.8624], ["Ho", 0.1765, 0.7796, 0.865], ["Ho", 0.183, 0.9996, 0.9328], ["Ho", 0.7036, 0.1823, 0.7977], ["Ho", 0.5826, 0.9318, 0.7445], ["Ho", 0.2228, 0.005, 0.8053], ["Ho", 0.6159, 0.654, 0.6802], ["Ho", 0.7823, 0.562, 0.7421], ["O", 0.7992, 0.6667, 0.7026], ["Ho", 0.1099, 0.1228, 0.8601], ["O", 0.2556, 0.7156, 0.699], ["Ho", 0.2226, 0.6785, 0.9368], ["O", 0.3353, 0.199, 0.9552], ["O", 0.6832, 0.327, 0.6508], ["O", 0.7098, 0.3322, 0.9577], ["O", 0.1671, 0.3242, 0.6523], ["O", 0.7637, 0.5034, 0.9051], ["O", 0.3853, 0.7789, 0.7631], ["O", 0.0113, 0.997, 0.7873], ["O", 0.0088, 0.4917, 0.6511], ["O", 0.5561, 0.6465, 0.8163], ["O", 0.8128, 0.64, 0.8391], ["Ho", 0.4751, 0.8302, 0.6779], ["O", 0.4216, 0.2036, 0.704], ["O", 0.0817, 0.1022, 0.9091], ["O", 0.1144, 0.3353, 0.9604], ["O", 0.4633, 0.9785, 0.7103], ["O", 0.6474, 0.8219, 0.6512], ["O", 0.0015, 0.5374, 0.9589], ["O", 0.3105, 0.138, 0.6483], ["O", 0.1676, 0.7898, 0.8154], ["O", 0.0345, 0.7789, 0.8994], ["O", 0.2405, 0.2333, 0.7532], ["Ho", 0.8424, 0.5146, 0.6699], ["O", 0.3758, 0.6528, 0.9585], ["Ho", 0.7985, 0.1083, 0.8642], ["Ho", 0.8919, 0.3197, 0.7359], ["O", 0.7713, 0.4007, 0.7107], ["O", 0.601, 0.6985, 0.8849], ["O", 0.6776, 0.9535, 0.7905], ["O", 0.2566, 0.9809, 0.7594], ["Ho", 0.9063, 0.6615, 0.9356], ["Ho", 0.4431, 0.5188, 0.8644], ["Ho", 0.9601, 0.1633, 0.68], ["O", 0.1293, 0.8369, 0.6501], ["O", 0.3279, 0.8293, 0.9016], ["O", 0.4443, 0.4547, 0.9128], ["O", 0.8041, 0.7751, 0.925], ["O", 0.7192, 0.0099, 0.9045], ["Ho", 0.9149, 0.3424, 0.9354], ["O", 0.6738, 0.852, 0.9621], ["Ho", 0.9581, 0.618, 0.8055], ["O", 0.4602, 0.1458, 0.8024], ["Ho", 0.1905, 0.5177, 0.6784], ["Ho", 0.813, 0.7566, 0.8772], ["Ho", 0.2265, 0.3315, 0.9232], ["O", 0.9145, 0.2519, 0.7778], ["O", 0.0642, 0.349, 0.7094], ["O", 0.8152, 0.6734, 0.6479], ["O", 0.552, 0.4297, 0.7594]]}, "definitions": "The barrier for holes is the channel's valence edge less the insulator's, and that for electrons is the insulator's conduction edge less the channel's. By our own rule, the glass's valence edge passes over one filled level for every 20 anions, which in oxides usually puts it 0.2 to 0.7 eV under the highest, and with nitrogen can put it further. Its conduction edge passes over up to as many empty levels that are spread over fewer than ten atoms.", "run_times": ["r²SCAN and HSE06 on the channel's crystal in our DFT code (4 atoms): 11 s on 16 vCPUs (Intel Xeon).", "melt, quench and vibrations of the glass with PET-MAD, 6 runs (95 atoms): 888 to 1,069 s each on 4 vCPUs (Intel Xeon).", "r²SCAN relaxation of the glass in our DFT code, 6 runs (95 atoms): 86 to 418 s each on 16 vCPUs (AMD EPYC).", "levels of the glass in our DFT code, once with HSE06 and twice with dielectric-dependent PBE0, 6 runs (95 atoms): 182 to 625 s each on 16 vCPUs (AMD EPYC, Intel Xeon).", "melt and quench of the insulator on the channel with PET-MAD, 10 runs (277 atoms): 748 to 1,591 s each on 16 vCPUs (AMD EPYC, Intel Xeon).", "r²SCAN relaxation of the stack in our DFT code, 10 runs (367 atoms): 427 to 1,681 s each on 16 vCPUs (Intel Xeon)."]}